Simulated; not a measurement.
{"formula": "Pd9PtAg2", "space_group": "P4/mmm", "property": "orbital make-up of the electronic states", "method": {"name": "r²SCAN, with Löwdin's projections of the states", "program": "our DFT code", "known_error": "In our tests on 61 crystals, our DFT code and VASP agreed within 0.05 eV on a centre and 1 point on a share nine times in ten, but another choice of orbitals often changes a share by 10 to 60% of itself, and typically moves a centre by 0.1 eV, or by 0.3 for an early metal's d and 0.7 for a metal's p."}, "notes": ["Our DFT code projects the states on free atoms' orbitals, made orthogonal by Löwdin's method, and our own script averages over energy, so counts and shares are approximate.", "A shell's centre is the mean energy of the middle 80% of its filled states, over all its element's atoms, and its marks are the means around their 10% and 90% points. Its count includes its share of the bonds, so a formally empty shell has one too.", "Energies are from the Fermi level, and states are counted down to −12 eV. A shell may have gaps between its marks, so its centre is a mean and needn't be a level. Weight in a distant band can pull a mark far out, and the centre too.", "Densities of states are of both spins, and are converged to about 5%, except beside narrow peaks and in dips. Those at the Fermi level are averaged over about 0.1 eV, so beside a steep edge they take in its tail.", "The rest of the states lies in shells that aren't named, such as most elements' outer s, or in no orbital, as between the atoms. Most metals' empty p shells aren't projected on, so their neighbours' counts and shares take in part of that weight.", "These states are calculated without spin–orbit coupling, which would split Pt 5d.", "The remaining notes are on the crystal's structure and ground state.", "The magnetic orders were compared without spin–orbit coupling, which is strong on Pt, and can change which is lowest."], "caution": "The crystal's structure or ground state is in some doubt; see the notes after the results.", "structure": {"cell": {"a": 3.937, "c": 11.85}, "sites": [["Pd", "1a", 0, 0, 0], ["Pd", "2e", 0, 0.5, 0.5], ["Pd", "2g", 0, 0, 0.3323], ["Pd", "4i", 0, 0.5, 0.1636], ["Pt", "1c", 0.5, 0.5, 0], ["Ag", "2h", 0.5, 0.5, 0.3323]], "relaxed_in": "r²SCAN", "starting_structure": "a calculated one from the Alexandria database"}, "values": {"filled_shells": {"Pd 4d": {"electrons_per_atom": 9.3, "centre_eV": -2.4, "lower_mark_eV": -4.7, "upper_mark_eV": -0.5}, "Pt 5d": {"electrons_per_atom": 9.0, "centre_eV": -2.94, "lower_mark_eV": -5.0, "upper_mark_eV": -0.4}, "Ag 4d": {"electrons_per_atom": 9.8, "centre_eV": -4.23, "lower_mark_eV": -5.3, "upper_mark_eV": -1.8}}, "states_at_the_fermi_level_per_eV_per_atom": 1.14, "mean_states_per_eV_per_atom_in_ranges_from_the_fermi_level": {"−1.5 to 0 eV": 1.77, "−0.3 to 0 eV": 1.43, "0 to 0.3 eV": 0.93, "0 to 1.5 eV": 0.41}, "shares_at_the_fermi_level_percent": {"Pd 4d": 81, "Pt 5d": 10, "Ag 4d": 1, "the rest": 7}, "states_at_the_fermi_level_per_eV_per_atom_of_its_element": {"Pd 4d": 1.23, "Pt 5d": 1.4, "Ag 4d": 0.1}}, "ground_state": {"method": "r²SCAN", "program": "our DFT code", "energy_above_hull_meV_per_atom": 17, "magnetic_order": "ferromagnetic"}, "notes_on_the_results": {"notes": ["Within 1.5 eV of the Fermi level the density of states, per eV and atom and averaged over about 0.1 eV, is highest (2.04) at −0.85 eV. Within 1.5 eV of the Fermi level it is lowest (0.19) at +0.75 eV.", "The remaining notes are on the crystal's structure and ground state.", "DFT often gives a metal weak moments that the real one lacks, so this one's may not be real."]}, "run_times": {"this_property": ["Our DFT code, r²SCAN single point with density of states (12 atoms, 243 k-points, 1,734-point k-mesh for the density of states, spin-polarised): 33 s on 16 vCPUs (AMD EPYC)."]}}